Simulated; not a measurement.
{"formula": "V2OF8", "space_group": "P2/c", "property": "Bader charges", "method": {"name": "r²SCAN+rVV10, with Bader's analysis of the density", "program": "our DFT code", "known_error": "In our tests on over 100 crystals, our DFT code's and VASP's mean charges of an element differed by 0.01 e in the median, and by about 0.3 e at most, in perchlorates, where our DFT code's match a calculation with all the electrons."}, "notes": ["Sites are numbered by element in the order of the structure's list, and are given only where an element's atoms differ by 0.05 e or more.", "A Bader charge is not an oxidation state: in a salt it's usually smaller, and in an alloy it also counts how the atoms share the space.", "Our own script averages the atoms' charges, and gives any maximum of the density on a bond between two like atoms of a non-metal or metalloid to those atoms.", "The remaining notes are on the crystal's structure and ground state.", "In our tests on thirteen oxides of pentavalent V, the gap in r²SCAN was from 13% narrower than the measured one to 30% wider, and more often wider."], "caution": "The crystal's structure or ground state is in some doubt; see the notes after the results.", "structure": {"cell": {"a": 8.255, "b": 4.907, "c": 14.493, "beta": 105.98}, "sites": [["V", "4g", 0.0393, 0.0681, 0.1565], ["V", "4g", 0.4208, 0.2345, 0.621], ["O", "4g", 0.1965, 0.0718, 0.6287], ["F", "2e", 0, 0.8005, 0.25], ["F", "2f", 0.5, 0.9285, 0.25], ["F", "4g", 0.0202, 0.3793, 0.1004], ["F", "4g", 0.1313, 0.0836, 0.9235], ["F", "4g", 0.1516, 0.2122, 0.2742], ["F", "4g", 0.3266, 0.3611, 0.5103], ["F", "4g", 0.3552, 0.4968, 0.6818], ["F", "4g", 0.3809, 0.3487, 0.8664], ["F", "4g", 0.4511, 0.0915, 0.0831]], "relaxed_in": "r²SCAN+rVV10", "starting_structure": "a calculated one from the Materials Project"}, "values": {"mean_charges_e": {"V": 2.54, "O": -0.81, "F": -0.53}, "charges_of_unlike_sites_e": {"V1": 2.49, "V2": 2.59, "F1": -0.65, "F2": -0.66, "F3": -0.52, "F4": -0.53, "F5": -0.63, "F6": -0.47, "F7": -0.5, "F8": -0.45, "F9": -0.51}, "mean_basin_volumes_Å3": {"V": 6.1, "O": 13.9, "F": 14.4}}, "ground_state": {"method": "r²SCAN+rVV10", "program": "our DFT code", "energy_above_hull_meV_per_atom": 18, "magnetic_order": "none"}, "notes_on_the_results": {"notes": ["The remaining notes are on the crystal's structure and ground state.", "The crystal's relaxation moved far from the starting structure."]}, "run_times": {"this_property": ["Our DFT code, r²SCAN+rVV10 single point with Bader charges (44 atoms, 80 k-points): 42 s on 16 vCPUs (AMD EPYC)."]}}